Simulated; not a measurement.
{"formula": "Y3AgIn2", "space_group": "P4/mmm", "property": "optical response and colour of a metal", "method": {"name": "r²SCAN", "program": "dft", "known_error": "In our tests on 21 metals, its reflectance near 633 nm missed the measured one by 4 percentage points in the median, but by 19 to 28 in copper, TiN and AuAl₂, and in an earlier test by 38 in VN."}, "notes": ["The spectrum is that of independent particles, without local fields or spin–orbit coupling. The free electrons' damping isn't calculated, but taken as 0.1 eV. The transitions between bands are smeared by 0.1 eV, and their lifetimes, which would smooth peaks and dips, are left out.", "A reflectance is a flat surface's at normal incidence, and the colour is that of its mirror reflection in daylight. They and ε are means over polarisations. The film is free-standing and has that mean ε, and the sunlight is AM1.5G. The sphere is far smaller than the wavelength, and a value for a range is a mean over photon energy.", "The lowest plasmon is taken as the first energy at which ε₁ rises through zero with an ε₂ under 2, or under 5 if that zero is sharp. The strongest peak of energy loss can lie far higher. Over 8 eV ε₁ often grazes zero, so the plasmon can be many eV wide, and another zero could have counted. Its energy hasn't been tested against measurement."], "structure": {"cell": {"a": 3.62, "c": 11.757}, "sites": [["Y", "1a", 0, 0, 0], ["Y", "2g", 0, 0, 0.3466], ["Ag", "1d", 0.5, 0.5, 0.5], ["In", "2h", 0.5, 0.5, 0.1751]], "relaxed_in": "r²SCAN", "starting_structure": "a calculated one from the Alexandria database"}, "values": {"unscreened_plasma_energy_of_free_electrons_eV": 3.38, "least_unscreened_plasma_energy_over_polarisations_eV": 3.13, "polarisation_of_plasmon_and_onset": "across c", "lowest_plasmon_eV": 12.13, "interband_onset_eV": null, "reflectance_percent": {"450 nm": 57, "550 nm": 56, "633 nm": 57, "650 nm": 56}, "permittivity_at_633_nm": {"ε1": -0.67, "ε2": 24}, "interband_ε2": {"0.5 eV": 27, "0.75 eV": 25, "1 eV": 27, "1.25 eV": 29, "1.5 eV": 26, "2 eV": 23, "3 eV": 10, "5 eV": 5.3}, "plasmonic_quality_−ε1/ε2_at_633_nm": 0.03, "colour_CIELAB": {"L*": 80, "a*": 0, "b*": -1, "C*": 1}, "sunlight_absorbed_by_an_opaque_piece_percent": 44, "daylight_through_a_10_nm_film_percent": 22, "width_of_hyperbolic_range_eV": 0.0, "absorption_of_a_small_sphere_in_water_um2_per_um3": {"400 to 700 nm": 17, "700 to 1350 nm": 4.8}, "mean_interband_ε2_from_800_to_2500_nm": 27}, "ground_state": {"method": "r²SCAN", "program": "dft", "energy_above_hull_meV_per_atom": 18, "magnetic_order": "none"}, "notes_on_the_results": {"notes": ["The free electrons' plasma energy is 3.38 eV (3.5 across c and 3.1 along c). The plasmon is given for light polarised across c, where the crystal conducts best. That polarisation's ε₁ first rises through zero at 0.70 eV, but with an ε₂ of 24 that is too damped to count as a plasmon. The lowest zero that is sharp, or has little loss, is the plasmon at 12.13 eV.", "Up to 8 eV, the mean ε₂ of the transitions between bands has local peaks of 29 at 1.2 eV and 6.6 at 5.4 eV. For light polarised across c, the ε₂ of the transitions between bands is already over 1 at 0.3 eV, the lowest energy that is looked at, so no onset is given. A clear window, in which it stays under 1 just above the plasmon, is looked for only where the plasmon lies under 5 eV.", "At 633 nm, depending on the polarisation, it reflects 58% across c and 55% along c, a contrast of 2 points by the unrounded values.", "The absorption of a small sphere of it in water has no strong, clear peak between 0.5 and 5 eV, but rises to 76 μm² per μm³ by 5 eV. The sphere's plasmon needs ε₁ near −3.5 and a small ε₂.", "From 4.79 eV to 5.30 eV, ε₁ is negative for one polarisation and positive for another, and that is the widest of several such stretches. But to count as hyperbolic it has to be larger in size than ε₂ in both, and no such range is 0.05 eV wide. Within that stretch it comes nearest at 4.99 eV, where ε is −1.3 + 5.2i across c and 1.3 + 5.3i along c."]}, "run_times": {"this_property": ["r²SCAN single point with independent-particle optics (6 atoms, 392 k-points, 58 empty bands, k·p interpolation between the k-points): 4.3 min on 4 vCPUs (AMD EPYC)."]}}